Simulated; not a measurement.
{"formula": "SrYCuTe2S", "space_group": "Cmcm", "property": "spin–orbit splittings at the band edges", "method": {"name": "r²SCAN with spin–orbit coupling", "program": "dft", "known_error": "In our tests on 11 semiconductors with no atom heavier than tellurium, r²SCAN's split-off energies were typically 5% under the measured ones (in Carrier and Wei, arXiv:cond-mat/0403409), while its gaps are usually too narrow, and its spin splittings have had only one test against measurement (Sakano et al., arXiv:1205.3005)."}, "notes": ["The bands, and so the gap, were made self-consistent with spin–orbit coupling, with no atom moved.", "The crystal has an inversion, which with time reversal keeps every level twofold, so no band's spins are split.", "Coordinates of k are in the reciprocal axes of the conventional cell.", "The remaining notes are on the crystal's structure and ground state.", "r²SCAN+rVV10 puts Cu's and Ag's filled d levels too high, so such a compound's gap is typically 0.6 to 1.1 eV too narrow, and can close.", "With spin–orbit coupling a gap in r²SCAN+rVV10 is usually too narrow, so it needn't be nearer the real one than the gap without."], "caution": "Some of these results are doubtful; see the notes after them.", "structure": {"cell": {"a": 4.191, "b": 14.253, "c": 10.485}, "sites": [["Sr", "4c", 0, 0.2793, 0.25], ["Y", "4a", 0, 0, 0], ["Cu", "4c", 0, 0.5212, 0.25], ["Te", "8f", 0, 0.3538, 0.5656], ["S", "4c", 0, 0.9357, 0.25]], "relaxed_in": "r²SCAN+rVV10", "starting_structure": "a calculated one from the Open Quantum Materials Database"}, "values": {"r²SCAN_gap_without_the_coupling_eV": 0.83, "r²SCAN_gap_with_the_coupling_eV": 0.7, "valence_top_at": "Γ", "conduction_bottom_at": "zone-boundary point k = (0, 1, 0)", "valence_spin_splitting_meV": 0, "valence_spin_splitting_coefficient_α_eV_Å": 0, "conduction_spin_splitting_meV": 0, "conduction_spin_splitting_coefficient_α_eV_Å": 0}, "ground_state": {"method": "r²SCAN+rVV10", "program": "dft", "energy_above_hull_meV_per_atom": 25, "magnetic_order": "none"}, "notes_on_the_results": {"notes": ["Without the coupling, the valence edge at Γ has three levels within 185 meV. With it, the second pair of levels there lies 111 meV lower than the first, and the third 308 meV lower. The closest fit to one threefold level has a split-off energy of 209 meV. That doesn't count as a value, since without the coupling another level lies only 46 meV beyond them, and may be among those pairs.", "Without the coupling, the conduction edge isn't a threefold level that lies clear of the other bands, so it gets no split-off energy."]}, "run_times": {"this_property": ["r²SCAN single point, 2 runs (12 atoms): 12 s (48 k-points) and 19 s (144 k-points) on 4 vCPUs (AMD EPYC).", "r²SCAN single point with band energies (12 atoms, 96 k-points, bands at 99 k-points): 17 s on 16 vCPUs (AMD EPYC).", "r²SCAN single point with band energies (12 atoms, 96 k-points, bands at 8 k-points): 15 s on 4 vCPUs (AMD EPYC).", "r²SCAN+SOC single point with band energies (12 atoms, 81 k-points, with a search for the band edges over many further k-points): 23 s on 16 vCPUs (AMD EPYC).", "Together these used 14 vCPU-minutes."]}}